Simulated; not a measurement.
{"formula": "Ba2WO5", "space_group": "Pnma", "property": "dielectric response", "method": {"name": "r²SCAN perturbation theory, at 0 K", "program": "dft", "known_error": "In our tests against measurements, in r²SCAN, electronic permittivities under 5, in transition metals' compounds, were typically 10% off (4 crystals)."}, "notes": ["The indices and the reflectance, at normal incidence, hold well below the gap and above the vibrations, and the polarisability is by Clausius and Mossotti's relation. A single permittivity is a mean over directions, and the single index and the reflectance follow from the mean electronic permittivity. The principal indices are listed lowest first, and the birefringence is their spread.", "Tensors have x along a and y in the plane of a and b, and a Born tensor is that of the atom at its site's listed position, with a row for each direction of the field. An element's sites are numbered in the structure's order.", "The listed frequencies are harmonic, at Γ and transverse, with each degenerate set given once. Stability away from Γ wasn't calculated.", "The values leave out spin–orbit coupling.", "The remaining notes are on the crystal's structure and ground state.", "In a wide-gap oxide of Ti, V, Nb, Ta, Mo or W, the gap in r²SCAN is typically 0 to 15% below the measured edge of absorption, by our tests."], "caution": "Some of these results are doubtful; see the notes after them.", "structure": {"cell": {"a": 7.422, "b": 5.736, "c": 11.533}, "sites": [["Ba", "4c", 0.0218, 0.25, 0.2143], ["Ba", "4c", 0.3229, 0.25, 0.9158], ["W", "4c", 0.322, 0.25, 0.5657], ["O", "4a", 0, 0, 0], ["O", "4c", 0.2251, 0.25, 0.4092], ["O", "4c", 0.4734, 0.25, 0.6947], ["O", "8d", 0.1768, 0.0103, 0.6143]], "relaxed_in": "r²SCAN", "starting_structure": "a calculated one from the Materials Project"}, "values": {"static_permittivity": null, "electronic_permittivity": 4.22, "ionic_permittivity": null, "refractive_index": 2.05, "principal_refractive_indices": [2.02, 2.041, 2.101], "birefringence": 0.081, "reflectance_below_the_gap": 0.119, "electronic_polarisability_Å3_per_formula_unit": 15.2, "static_permittivity_tensor": null, "electronic_permittivity_tensor": [[4.08, 0, 0], [0, 4.41, 0], [0, 0, 4.17]], "born_charges_e": [{"site": "Ba1", "mean": 2.96, "tensor": [[2.42, 0, 0.07], [0, 2.99, 0], [0.18, 0, 3.47]]}, {"site": "Ba2", "mean": 2.79, "tensor": [[3.08, 0, -0.43], [0, 2.72, 0], [-0.37, 0, 2.56]]}, {"site": "W", "mean": 6.74, "tensor": [[6.4, 0, -0.18], [0, 7.75, 0], [0.11, 0, 6.08]]}, {"site": "O1", "mean": -2.82, "tensor": [[-2.78, 1.32, -0.73], [1.73, -3.77, 0.86], [-0.68, 0.61, -1.92]]}, {"site": "O2", "mean": -2.58, "tensor": [[-2.2, 0, -1.01], [0, -1.96, 0], [-0.66, 0, -3.58]]}, {"site": "O3", "mean": -2.34, "tensor": [[-2.1, 0, -0.61], [0, -1.78, 0], [-0.93, 0, -3.14]]}, {"site": "O4", "mean": -2.37, "tensor": [[-2.41, -0.98, 0.51], [-0.9, -2.97, 0.46], [0.51, 0.55, -1.74]]}], "infrared_active_frequencies_cm-1": [35, 48, 69, 81, 92, 100, 107, 108, 111, 114, 123, 123, 125, 136, 147, 156, 158, 232, 262, 278, 280, 295, 300, 356, 392, 432, 438, 449, 450, 453, 519, 524, 533, 575, 671, 675, 689, 702, 838, 842], "permittivity_that_each_adds": null, "other_optical_frequencies_cm-1": [41, 54, 55, 65, 71, 73, 80, 81, 86, 90, 99, 101, 104, 109, 117, 125, 131, 133, 141, 146, 150, 169, 170, 176, 177, 183, 227, 227, 245, 255, 261, 274, 315, 320, 328, 330, 358, 364, 396, 408, 411, 429, 435, 521, 542, 552, 664, 678, 680, 683, 714, 821, 827], "highest_polar_longitudinal_frequency_cm-1": 846}, "ground_state": {"method": "r²SCAN", "program": "dft", "energy_above_hull_meV_per_atom": 0, "magnetic_order": "none"}, "notes_on_the_results": {"notes": ["The static permittivity is too unsure to count as a result. A polar vibration, at 35 cm⁻¹, is too near zero to tell whether the crystal would distort, since for such a vibration a real frequency under 43 cm⁻¹ can't be told from an imaginary one. As calculated, the static permittivity would be 23.8 along a, 674 along b and 16.3 along c, with a mean of 238. The polar vibrations' mean frequency, weighted by what each adds and taken over inverse squares, is only roughly 36 cm⁻¹.", "The lowest optical vibration's kinetic energy is 84% O, and the highest one's 99% O.", "The structure's symmetry forbids piezoelectricity."]}, "run_times": {"this_property": ["r²SCAN DFPT Γ-point phonons, permittivity and Born charges with their ground state (32 atoms, 16 k-points, 72-point k-mesh for the field's response in a reduced basis): 11 min on 16 vCPUs (AMD EPYC)."]}}